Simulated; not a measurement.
{"formula": "SrLaAgTe2Se", "space_group": "Cmcm", "property": "infrared spectrum", "method": {"name": "r²SCAN+rVV10, from the harmonic vibrations at Γ and the Born charges, with the response to a field in r²SCAN", "program": "dft", "known_error": "In our tests of r²SCAN on 200 measured infrared and Raman lines of 41 crystals, half of the frequencies were within 1.6% and nine in ten within 7%, soft ones worst, but no intensity was compared with a measurement."}, "notes": ["By symmetry, the optical modes are 5Ag + 4B1g + B2g + 5B3g, seen in Raman spectra alone; 6B1u + 6B2u + 4B3u, seen in infrared spectra alone; and 2Au, seen in neither.", "Only a few kinds of bond are examined in naming a mode's motion, so it may also stretch others.", "The lines are at their harmonic, transverse frequencies. Stability away from Γ wasn't calculated. Intensities are areas, averaged over directions and for a mole of the formula as it's written. A relative one has the largest as 100, and is null where symmetry forbids the line. Brackets give the direction of the field that is absorbed. Only the main shares of the kinetic energy are given.", "The values leave out spin–orbit coupling.", "The remaining notes are on the crystal's structure and ground state.", "r²SCAN+rVV10 puts Cu's and Ag's filled d levels too high, so such a compound's gap is typically 0.6 to 1.1 eV too narrow, and can close.", "With spin–orbit coupling a gap in r²SCAN+rVV10 is usually too narrow, so it needn't be nearer the real one than the gap without."], "values": {"infrared_active_lines": 16, "strongest_line_cm-1": 116, "its_intensity_km_per_mol": 250, "total_intensity_km_per_mol": 1137, "highest_polar_longitudinal_frequency_cm-1": 177, "lines": [{"frequency_cm-1": 43, "symmetry": "B1u (∥ c)", "relative_intensity": 0, "raman_active": false, "kinetic_energy": "Te 43%, La 31%, Sr 16%"}, {"frequency_cm-1": 47, "symmetry": "Au", "relative_intensity": null, "raman_active": false, "kinetic_energy": "Te 66%, La 34%"}, {"frequency_cm-1": 51, "symmetry": "B1g", "relative_intensity": null, "raman_active": true, "kinetic_energy": "Ag 69%, Se 19%"}, {"frequency_cm-1": 57, "symmetry": "Ag", "relative_intensity": null, "raman_active": true, "kinetic_energy": "Ag 53%, Te 23%"}, {"frequency_cm-1": 59, "symmetry": "B3u (∥ a)", "relative_intensity": 1, "raman_active": false, "kinetic_energy": "Ag 65%, Te 23%"}, {"frequency_cm-1": 62, "symmetry": "B3g", "relative_intensity": null, "raman_active": true, "kinetic_energy": "Te 52%, Ag 38%"}, {"frequency_cm-1": 66, "symmetry": "B2u (∥ b)", "relative_intensity": 3, "raman_active": false, "kinetic_energy": "Te 43%, Ag 39%, La 15%"}, {"frequency_cm-1": 73, "symmetry": "B1u (∥ c)", "relative_intensity": 0, "raman_active": false, "kinetic_energy": "La 34%, Ag 24%, Te 22%"}, {"frequency_cm-1": 73, "symmetry": "B3g", "relative_intensity": null, "raman_active": true, "kinetic_energy": "Sr 56%, Ag 25%, Te 19%"}, {"frequency_cm-1": 74, "symmetry": "B1g", "relative_intensity": null, "raman_active": true, "kinetic_energy": "Sr 50%, Te 36%"}, {"frequency_cm-1": 82, "symmetry": "B1u (∥ c)", "relative_intensity": 32, "raman_active": false, "kinetic_energy": "Sr 66%, Te 16%"}, {"frequency_cm-1": 87, "symmetry": "Ag", "relative_intensity": null, "raman_active": true, "kinetic_energy": "Sr 65%, Te 27%"}, {"frequency_cm-1": 87, "symmetry": "B3u (∥ a)", "relative_intensity": 0, "raman_active": false, "kinetic_energy": "Sr 72%, La 22%"}, {"frequency_cm-1": 92, "symmetry": "B2g", "relative_intensity": null, "raman_active": true, "kinetic_energy": "Te 100%"}, {"frequency_cm-1": 96, "symmetry": "B2u (∥ b)", "relative_intensity": 36, "raman_active": false, "kinetic_energy": "Sr 49%, Te 25%, La 18%"}, {"frequency_cm-1": 103, "symmetry": "B1g", "relative_intensity": null, "raman_active": true, "kinetic_energy": "Te 63%, Sr 30%"}, {"frequency_cm-1": 107, "symmetry": "B3g", "relative_intensity": null, "raman_active": true, "kinetic_energy": "Te 57%, Sr 28%"}, {"frequency_cm-1": 111, "symmetry": "Au", "relative_intensity": null, "raman_active": false, "kinetic_energy": "La 66%, Te 34%"}, {"frequency_cm-1": 112, "symmetry": "B2u (∥ b)", "relative_intensity": 16, "raman_active": false, "kinetic_energy": "La 47%, Sr 18%, Ag 16%"}, {"frequency_cm-1": 113, "symmetry": "B1u (∥ c)", "relative_intensity": 68, "raman_active": false, "kinetic_energy": "Te 39%, Ag 32%, La 25%", "motion": "stretches Ag–Te"}, {"frequency_cm-1": 115, "symmetry": "Ag", "relative_intensity": null, "raman_active": true, "kinetic_energy": "Te 79%, Sr 17%"}, {"frequency_cm-1": 116, "symmetry": "B3u (∥ a)", "relative_intensity": 100, "raman_active": false, "kinetic_energy": "La 50%, Te 38%"}, {"frequency_cm-1": 132, "symmetry": "B2u (∥ b)", "relative_intensity": 29, "raman_active": false, "kinetic_energy": "Se 40%, Te 35%"}, {"frequency_cm-1": 139, "symmetry": "Ag", "relative_intensity": null, "raman_active": true, "kinetic_energy": "Se 42%, Ag 33%, Te 23%", "motion": "stretches Ag–Te and Ag–Se"}, {"frequency_cm-1": 139, "symmetry": "B3g", "relative_intensity": null, "raman_active": true, "kinetic_energy": "Te 66%, Ag 32%", "motion": "stretches Ag–Te"}, {"frequency_cm-1": 139, "symmetry": "B1g", "relative_intensity": null, "raman_active": true, "kinetic_energy": "Se 79%", "motion": "stretches Ag–Se"}, {"frequency_cm-1": 140, "symmetry": "B3u (∥ a)", "relative_intensity": 60, "raman_active": false, "kinetic_energy": "Se 78%", "motion": "stretches Ag–Se"}, {"frequency_cm-1": 141, "symmetry": "B1u (∥ c)", "relative_intensity": 28, "raman_active": false, "kinetic_energy": "Se 45%, La 41%"}, {"frequency_cm-1": 144, "symmetry": "B1u (∥ c)", "relative_intensity": 34, "raman_active": false, "kinetic_energy": "La 36%, Te 29%, Se 19%"}, {"frequency_cm-1": 144, "symmetry": "Ag", "relative_intensity": null, "raman_active": true, "kinetic_energy": "Te 48%, Se 43%"}, {"frequency_cm-1": 149, "symmetry": "B2u (∥ b)", "relative_intensity": 14, "raman_active": false, "kinetic_energy": "La 59%, Te 30%"}, {"frequency_cm-1": 153, "symmetry": "B2u (∥ b)", "relative_intensity": 32, "raman_active": false, "kinetic_energy": "La 34%, Se 31%, Ag 22%"}, {"frequency_cm-1": 155, "symmetry": "B3g", "relative_intensity": null, "raman_active": true, "kinetic_energy": "Se 89%"}]}, "structure": {"cell": {"a": 4.475, "b": 14.593, "c": 11.16}, "sites": [["Ag", "4c", 0, 0.4773, 0.25], ["Sr", "4c", 0, 0.7359, 0.25], ["La", "4a", 0, 0, 0], ["Te", "8f", 0, 0.3497, 0.0643], ["Se", "4c", 0, 0.0831, 0.25]], "relaxed_in": "r²SCAN+rVV10", "starting_structure": "a calculated one from the Open Quantum Materials Database"}, "ground_state": {"method": "r²SCAN+rVV10", "program": "dft", "energy_above_hull_meV_per_atom": 32, "magnetic_order": "none"}, "notes_on_the_results": {"notes": ["The Born charges, as means over directions and each element's atoms, are 0.67 for Ag, 2.87 for Sr, 3.83 for La, −2.36 for Te and −2.64 for Se. A line's dipole needn't follow from the mean Born charges, since their principal values run from 2.82 to 4.42 for La, from −2.69 to −1.80 for Te and from −3.25 to −2.23 for Se."]}, "run_times": {"this_property": ["r²SCAN+rVV10 finite-difference Γ-point phonons with their ground state (12 atoms, 48 k-points): 72 s on 16 vCPUs (AMD EPYC).", "r²SCAN DFPT permittivity and Born charges with their ground state (12 atoms, 48 k-points, further k-points of its own for the field's response): 64 s on 16 vCPUs (AMD EPYC).", "Together these used 36 vCPU-minutes."]}}